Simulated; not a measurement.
{"material": "amorphous SiO₂/largely crystalline HfO₂ with an oxide layer of 75% Be and 25% In", "family": "dipole layers between amorphous silica and largely crystalline hafnia", "design": {"dopant": "In", "codopant": "Be", "share": 75}, "added_cations_1e14_per_cm2": {"Be": 5.44, "In": 1.81}, "method": "Learned potentials made this structure. NEP89 quenched the two films, and PET-MAD relaxed them, and then, with every mass set to 25 u, melted the middle of the stack at 5000 K, held it at 3200 K for 4.5 ps, cooled it to 1400 K in 9 ps and then to 100 K, and relaxed it. r²SCAN at 500 eV (PAW, Γ point, dipole correction) then relaxed it for up to 12 steps, towards 0.12 eV/Å. Atoms tagged 0 stayed where the potentials put them, and those tagged 2 moved as one body. The undoped stacks' and crystalline oxides' values were calculated beforehand in the DFT code, with the same PAW files. A threshold shift is the vacuum step of a blank, which is the same stack with a layer of HfO₂, less this stack's.", "check_against_measurements": "This method missed its check: for six elements, differences between mean shifts were 0.32 V off, where 0.25 was allowed and predicting no change gives 0.44. That supports a large change's direction, and not its size. The other quantities are unchecked. No measured shift was compared for Be. No measured shift was compared for In.", "limits": "There is no silicon channel, gate metal or fixed charge, and the layer was put at the interface by hand. The potentials have no explicit long-range electrostatics. PET-MAD's energies favour large dipoles more than r²SCAN's do, so it probably exaggerates differences between layers. The slab's free faces can set its gap. The melt's height is fixed by an assumed volume for each oxide, which the added thickness mostly repeats.", "note": "This is one small glass. Its step scatters from glass to glass by 0.6 to 1.2 V, depending on the layer, so only the mean of many is a prediction. A state's shares are as the DFT code divides it among the atoms, and another division would give other shares.", "zero_of_the_shifts": "The blank only adds HfO₂ to HfO₂, which should shift nothing, yet its vacuum step lies 0.26 ± 0.05 V from that of the stack with no layer, for an unknown cause. So the zero of these shifts is unsure by about that much, and those from the blank were mostly more negative than the measured ones.", "threshold_shift_of_all_cells_V": {"mean": 0.143, "standard_error": 0.076, "cells": 128, "mean_from_the_stack_with_no_layer": 0.407}, "r2SCAN": {"vacuum_step_hafnia_less_silica_eV": -1.611, "slab_gap_eV": 3.904, "highest_filled_state_shares": {"Si": 0.01, "O": 0.94, "Hf": 0.02, "Be": 0.01, "In": 0.02}, "lowest_empty_state_shares": {"Si": 0.02, "O": 0.53, "Hf": 0.16, "Be": 0.03, "In": 0.26}, "threshold_shift_V": 0.649, "largest_force_left_eV_per_angstrom": 0.102, "dopants": {"Be": {"effective_coordination_number": 3.27, "oxygen_bond_angstrom": 1.607, "share_of_its_oxygens_on_Si": 0.35, "share_of_its_oxygens_on_Hf": 0.7}, "In": {"effective_coordination_number": 4.38, "oxygen_bond_angstrom": 2.134, "share_of_its_oxygens_on_Si": 0.44, "share_of_its_oxygens_on_Hf": 0.67}}, "Si_O_Si_bridges": 42, "oxygens_on_one_Si": 12, "O_O_bonds": 0}, "structure_from_the_learned_potentials": {"cell_angstrom": [10.5, 10.5, 28.0], "elements": "Si O Si O O Si Si O Si O O O O Si O Si O O O O Si O Si O O Si Si Si O O O O Si O O Si O O O Si O O O Si O Si O O O O O O O Si Si O O O O O O O Si Si Si O Si O O Si O O Hf Hf Hf Hf Hf O O O Hf Hf O Hf Hf O O O O O O Hf O O O O O O Hf Hf O Hf O O O O O O Hf O O O Hf O Hf O Hf Hf O O O O O Hf O Hf O O O O O Hf Hf O Hf Hf O O O O O O O O Be O Be Be O O O In O O O Be O Be O Be In", "tags": "11110010100100000000010111100001010100101010001010110011000111111111001122212222211122112112121211111212111212122212112122121212122112212111212211111111111111111", "positions_angstrom": [[7.053, 4.796, 9.056], [4.023, 4.471, 11.585], [1.748, 1.587, 11.293], [9.81, 9.484, 13.32], [0.617, 8.298, 5.781], [5.634, 7.336, 8.461], [4.12, 4.021, 10.026], [6.863, 6.361, 8.911], [0.345, 9.829, 12.121], [8.092, 10.269, 7.857], [0.619, 5.64, 5.916], [5.057, 7.945, 9.827], [3.835, 1.949, 5.29], [0.667, 4.243, 6.746], [4.625, 6.351, 7.635], [8.202, 0.136, 6.262], [4.425, 3.103, 7.532], [7.179, 9.641, 5.451], [0.771, 4.534, 8.345], [8.822, 2.155, 8.491], [4.677, 1.736, 8.37], [5.668, 4.26, 9.649], [8.435, 2.931, 7.124], [2.696, 8.896, 9.538], [8.336, 4.589, 10.004], [3.292, 5.698, 12.356], [5.01, 2.546, 15.755], [1.352, 7.004, 6.377], [7.817, 1.752, 6.14], [5.42, 7.312, 5.289], [9.778, 3.491, 6.424], [0.335, 9.237, 10.592], [3.579, 0.453, 5.933], [7.508, 2.887, 11.756], [2.006, 3.444, 6.314], [3.728, 8.319, 10.65], [9.753, 10.49, 5.782], [1.272, 7.04, 8.01], [3.083, 6.992, 11.323], [5.799, 8.831, 5.855], [4.084, 9.331, 11.892], [2.869, 7.014, 5.828], [2.966, 1.289, 12.372], [7.788, 0.97, 8.905], [6.238, 1.427, 8.694], [0.658, 9.84, 6.278], [1.556, 3.166, 11.003], [2.009, 0.063, 5.724], [0.786, 5.737, 10.487], [0.725, 9.852, 7.887], [7.926, 0.612, 10.475], [8.087, 0.908, 13.163], [3.978, 0.544, 7.511], [3.627, 3.347, 6.136], [0.85, 4.516, 11.578], [1.847, 0.784, 9.869], [5.976, 8.555, 7.448], [4.214, 4.76, 5.537], [7.401, 4.099, 7.647], [1.791, 5.128, 12.749], [7.08, 6.416, 17.335], [3.978, 2.374, 9.759], [8.329, 4.254, 11.574], [1.563, 5.718, 9.058], [7.23, 1.293, 11.822], [4.013, 6.365, 13.605], [1.35, 9.802, 9.407], [9.895, 3.999, 12.087], [4.566, 9.791, 5.372], [4.319, 6.324, 6.032], [0.342, 0.969, 11.893], [3.059, 5.053, 9.267], [6.808, 4.404, 21.179], [9.395, 2.651, 22.278], [4.145, 9.653, 22.27], [2.639, 4.406, 17.636], [9.397, 9.651, 22.275], [8.248, 0.904, 22.703], [5.398, 6.152, 20.695], [2.677, 6.153, 20.89], [1.561, 4.404, 21.182], [5.561, 5.983, 18.638], [6.761, 1.119, 18.926], [2.644, 0.803, 17.468], [9.394, 6.15, 22.277], [5.439, 4.407, 22.654], [3.603, 9.391, 18.047], [1.32, 2.676, 17.251], [0.188, 7.906, 22.644], [4.096, 4.278, 18.95], [2.764, 0.43, 15.39], [1.561, 7.904, 21.174], [1.322, 0.794, 19.075], [8.247, 4.404, 22.706], [1.894, 8.25, 15.234], [0.188, 4.399, 22.652], [7.53, 6.097, 15.056], [4.07, 1.036, 18.999], [2.882, 7.865, 16.916], [0.821, 10.103, 14.924], [1.06, 9.86, 16.981], [6.81, 7.899, 21.176], [1.262, 4.448, 19.1], [2.674, 2.656, 20.894], [9.351, 0.683, 18.409], [5.977, 1.322, 16.266], [8.613, 3.955, 14.72], [0.15, 2.646, 20.696], [5.369, 2.584, 18.617], [7.929, 6.15, 20.884], [3.853, 2.609, 17.01], [5.395, 2.662, 20.694], [6.811, 0.904, 21.176], [2.674, 9.655, 20.882], [0.01, 9.568, 18.647], [5.437, 0.905, 22.643], [10.197, 2.673, 18.389], [7.742, 0.631, 17.067], [8.248, 7.897, 22.703], [9.292, 7.852, 18.413], [7.924, 2.656, 20.889], [2.998, 7.908, 22.701], [8.558, 2.599, 17.067], [4.145, 2.655, 22.28], [1.382, 7.931, 19.009], [1.559, 0.904, 21.176], [3.985, 6.228, 17.396], [2.998, 0.902, 22.701], [9.439, 4.725, 17.931], [0.147, 9.655, 20.69], [5.438, 7.904, 22.647], [6.588, 7.871, 15.532], [7.829, 4.565, 16.544], [2.997, 4.407, 22.711], [4.146, 6.154, 22.28], [0.118, 6.248, 18.574], [5.397, 9.65, 20.687], [1.498, 6.088, 17.102], [9.157, 0.291, 15.429], [6.669, 4.29, 18.986], [0.154, 6.149, 20.697], [7.268, 9.022, 14.227], [0.188, 0.899, 22.65], [7.921, 9.651, 20.894], [8.008, 5.23, 13.925], [7.38, 9.068, 17.021], [8.411, 10.03, 13.965], [4.302, 0.457, 12.018], [7.753, 5.41, 12.482], [5.92, 3.816, 16.324], [4.575, 8.205, 15.593], [3.412, 8.347, 13.758], [6.488, 7.782, 19.17], [4.125, 2.502, 14.454], [1.676, 9.481, 13.016], [4.376, 10.028, 19.291], [0.951, 1.597, 14.381], [7.652, 7.859, 18.094], [5.7, 0.93, 11.923], [2.819, 1.588, 14.181], [9.493, 2.175, 14.146]]}, "structure_after_r2SCAN": {"cell_angstrom": [10.5, 10.5, 28.0], "elements": "Si O Si O O Si Si O Si O O O O Si O Si O O O O Si O Si O O Si Si Si O O O O Si O O Si O O O Si O O O Si O Si O O O O O O O Si Si O O O O O O O Si Si Si O Si O O Si O O Hf Hf Hf Hf Hf O O O Hf Hf O Hf Hf O O O O O O Hf O O O O O O Hf Hf O Hf O O O O O O Hf O O O Hf O Hf O Hf Hf O O O O O Hf O Hf O O O O O Hf Hf O Hf Hf O O O O O O O O Be O Be Be O O O In O O O Be O Be O Be In", "tags": "11110010100100000000010111100001010100101010001010110011000111111111001122212222211122112112121211111212111212122212112122121212122112212111212211111111111111111", "positions_angstrom": [[7.051, 4.796, 9.05], [4.013, 4.485, 11.59], [1.647, 1.601, 11.247], [9.616, 9.557, 13.216], [0.617, 8.298, 5.781], [5.634, 7.336, 8.461], [4.118, 4.027, 10.028], [6.863, 6.361, 8.911], [0.181, 9.876, 12.032], [8.092, 10.269, 7.857], [0.619, 5.64, 5.916], [5.025, 7.95, 9.817], [3.835, 1.949, 5.29], [0.667, 4.243, 6.746], [4.625, 6.351, 7.635], [8.202, 0.136, 6.262], [4.425, 3.103, 7.532], [7.179, 9.641, 5.451], [0.771, 4.534, 8.345], [8.822, 2.155, 8.491], [4.677, 1.736, 8.37], [5.672, 4.265, 9.662], [8.435, 2.931, 7.124], [2.645, 8.886, 9.555], [8.357, 4.588, 9.965], [3.263, 5.696, 12.365], [4.716, 2.625, 15.649], [1.352, 7.004, 6.377], [7.817, 1.752, 6.14], [5.42, 7.312, 5.289], [9.778, 3.491, 6.424], [0.226, 9.261, 10.518], [3.579, 0.453, 5.933], [7.452, 2.946, 11.725], [2.006, 3.444, 6.314], [3.7, 8.324, 10.647], [9.753, 10.49, 5.782], [1.272, 7.04, 8.01], [3.059, 7.004, 11.342], [5.799, 8.831, 5.855], [4.008, 9.364, 11.878], [2.869, 7.014, 5.828], [2.838, 1.279, 12.336], [7.788, 0.97, 8.905], [6.238, 1.427, 8.694], [0.658, 9.84, 6.278], [1.498, 3.184, 10.97], [2.009, 0.063, 5.724], [0.77, 5.754, 10.476], [0.725, 9.852, 7.887], [7.886, 0.638, 10.485], [7.912, 0.984, 13.163], [3.978, 0.544, 7.511], [3.627, 3.347, 6.136], [0.812, 4.533, 11.564], [1.81, 0.79, 9.839], [5.976, 8.555, 7.448], [4.214, 4.76, 5.537], [7.401, 4.099, 7.647], [1.761, 5.121, 12.74], [6.76, 6.467, 17.222], [3.97, 2.381, 9.756], [8.299, 4.301, 11.54], [1.558, 5.721, 9.053], [7.127, 1.356, 11.78], [3.925, 6.388, 13.637], [1.314, 9.803, 9.398], [9.852, 4.046, 12.091], [4.566, 9.791, 5.372], [4.319, 6.324, 6.032], [0.212, 1.008, 11.786], [3.056, 5.062, 9.275], [6.441, 4.455, 21.053], [9.029, 2.702, 22.152], [3.778, 9.704, 22.144], [2.316, 4.473, 17.505], [9.031, 9.702, 22.149], [7.882, 0.956, 22.577], [5.032, 6.203, 20.569], [2.31, 6.204, 20.764], [1.195, 4.455, 21.056], [5.238, 6.04, 18.509], [6.434, 1.172, 18.803], [2.342, 0.858, 17.366], [9.028, 6.201, 22.151], [5.072, 4.458, 22.528], [3.296, 9.432, 17.97], [1.003, 2.718, 17.12], [-0.178, 7.957, 22.518], [3.76, 4.327, 18.817], [2.539, 0.453, 15.312], [1.195, 7.955, 21.048], [0.974, 0.86, 18.948], [7.88, 4.455, 22.58], [1.618, 8.262, 15.116], [-0.179, 4.45, 22.526], [7.318, 6.176, 14.953], [3.752, 1.095, 18.877], [2.557, 7.932, 16.832], [0.593, 10.128, 14.824], [0.802, 9.875, 16.881], [6.444, 7.95, 21.05], [0.929, 4.493, 18.968], [2.308, 2.707, 20.768], [9.018, 0.717, 18.294], [5.675, 1.4, 16.166], [8.397, 4.032, 14.633], [-0.217, 2.697, 20.57], [5.049, 2.641, 18.49], [7.562, 6.201, 20.758], [3.543, 2.674, 16.884], [5.029, 2.713, 20.568], [6.445, 0.955, 21.05], [2.308, 9.706, 20.756], [-0.316, 9.61, 18.516], [5.071, 0.956, 22.517], [9.89, 2.702, 18.264], [7.433, 0.672, 16.951], [7.882, 7.948, 22.577], [8.967, 7.896, 18.289], [7.557, 2.707, 20.763], [2.631, 7.959, 22.575], [8.266, 2.635, 16.922], [3.778, 2.706, 22.154], [1.046, 7.977, 18.891], [1.192, 0.955, 21.05], [3.647, 6.29, 17.298], [2.631, 0.953, 22.575], [9.112, 4.762, 17.824], [-0.22, 9.706, 20.564], [5.072, 7.955, 22.521], [6.319, 7.927, 15.419], [7.538, 4.623, 16.422], [2.631, 4.458, 22.585], [3.78, 6.205, 22.154], [-0.215, 6.29, 18.445], [5.031, 9.701, 20.561], [1.165, 6.149, 16.985], [8.954, 0.302, 15.372], [6.333, 4.343, 18.876], [-0.213, 6.2, 20.571], [7.054, 9.109, 14.172], [-0.178, 0.95, 22.524], [7.554, 9.702, 20.768], [7.843, 5.312, 13.84], [7.083, 9.117, 16.93], [8.228, 10.091, 13.921], [4.203, 0.487, 11.979], [7.706, 5.495, 12.382], [5.619, 3.895, 16.215], [4.308, 8.297, 15.536], [3.196, 8.359, 13.69], [6.158, 7.839, 19.048], [3.847, 2.578, 14.342], [1.5, 9.514, 12.936], [4.083, 10.088, 19.165], [0.754, 1.634, 14.289], [7.332, 7.903, 17.978], [5.589, 1.007, 11.841], [2.594, 1.604, 14.095], [9.31, 2.254, 14.133]]}, "run_times": ["melt and quench of 2 cells with the learned potential PET-MAD, 64 runs (161 atoms): 4,097 to 6,039 s each on 4 vCPUs (AMD EPYC).", "r²SCAN relaxation, 128 runs (161 atoms): 120 to 942 s each on 16 vCPUs (AMD EPYC, Intel Xeon).", "HSE06 single point, 4 runs (161 atoms): 430 to 622 s each on 16 vCPUs (AMD EPYC)."]}